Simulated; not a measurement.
{"material": "amorphous Sb₄₃Ge₁₁Se₂₅Te₂₁", "family": "infrared chalcogenide glasses", "design": {"base": "Sb", "second": "Te", "second_percent": 21, "third": "Se", "third_percent": 25, "fourth": "Ge", "fourth_percent": 11}, "nominal_atomic_percent": {"Ge": 11.0, "Sb": 43.0, "Se": 25.0, "Te": 21.0}, "method": "One cell of this glass, which learned potentials quenched from the melt and DFT then relaxed. One cell's values scatter about the glass's. The melts were cooled under a load, which was chosen to bring six trial glasses near their measured densities. So fast a quench leaves more disorder than a real glass has, and the composition may really crystallise or unmix. VASP then calculated the cells in r²SCAN+rVV10 at one k-point, without spin. A learned potential proposes how the ions follow a strain or a field, and directions in which it slides are pinned. That can leave one cell's modulus a fifth too high. The moduli are Voigt's averages, an upper bound. Neighbours are counted within 0.4 Å of the sum of their covalent radii but not across four-membered rings, and their means are over the atoms. The mean bond length averages each kind of bond's median. The formation energy is from the elements' crystals and molecules, with no correction. The electrons' responses are plain r²SCAN's. The spectrum is of independent electrons on a finer mesh, with the empty bands raised by HSE06's shift. Tauc's line is fitted where α is 100,000 to 400,000 per cm. The index is at 1550 nm, from that spectrum alone. The index leaves out the defects' absorption, below the Tauc gap or under 0.25 eV in r²SCAN. A nearly gapless cell's index can be a fifth from the others'.", "check_against_measurements": {"summary": "Against measurements on chalcogenide films and glasses, this method's mean error, and its root-mean-square error in a change, were: density 3% low and 4% (32 cases, and 1 with no value); Young's modulus 14% low and 20% (32 cases); index 7% high and 11% (18 cases); dielectric constant κ 4% high and 24% (8 cases, and 2 with no value); Tauc gap 22% low and 29% (27 cases). Over amorphous materials of all sorts, they were 1% high and 2% for 50 bond lengths, and 1% high and 13% for 53 coordination numbers. Between like materials the Tauc gap did no better than predicting no change. There were too few cases to judge dielectric constant κ. No formation energy or thermal conductivity was compared.", "properties": {"density": {"bar": "met", "least_change_taken_as_resolved": "10%"}, "Young's modulus": {"bar": "missed, with an error in a change of 20%, against a bar of 13% and 44% for predicting no change", "least_change_taken_as_resolved": "22%"}, "refractive index": {"bar": "missed, with an error in a change of 11%, against a bar of 3.5% and 22% for predicting no change", "least_change_taken_as_resolved": "13%"}, "mean bond length": {"bar": "missed, with an error in a change of 2.7% among films, against a bar of 2% and 22% for predicting no change", "least_change_taken_as_resolved": "4%"}, "mean coordination number": {"bar": "missed, with an error in a change of 13% (15% among films), against a bar of 10% and 69% for predicting no change", "least_change_taken_as_resolved": "17%"}}, "failed": {"Tauc gap, between like materials": "an error in a change of 29%, against a bar of 9% and 24% for predicting no change"}}, "atoms_in_the_cell": {"Ge": 11, "Sb": 44, "Se": 25, "Te": 21}, "density_g_per_cm3": 5.573, "youngs_modulus_gpa": 24.229, "mean_coordination": 2.812, "mean_bond_length_angstrom": 2.75, "formation_energy_ev_per_atom": -0.033, "bulk_modulus_gpa": 18.958, "shear_modulus_gpa": 9.413, "failures": [], "structure_from_the_learned_potential": {"cubic_cell_side_angstrom": 14.652, "positions_angstrom": {"Ge": [[1.082, 10.07, 12.812], [4.861, 9.982, 5.914], [7.796, 6.057, 13.62], [5.184, 12.105, 8.392], [14.252, 14.529, 6.395], [0.312, 12.437, 12.866], [14.108, 6.778, 4.613], [11.187, 1.486, 0.687], [0.027, 3.393, 13.665], [13.681, 10.715, 1.155], [3.292, 9.756, 9.731]], "Sb": [[11.103, 13.884, 8.695], [7.003, 6.108, 11.084], [3.804, 6.322, 6.92], [12.817, 3.252, 6.048], [6.764, 3.709, 8.502], [9.163, 11.783, 9.084], [1.521, 0.583, 4.587], [8.763, 6.912, 2.599], [2.24, 12.413, 4.843], [13.12, 11.916, 9.498], [10.072, 12.781, 3.205], [14.399, 7.034, 0.326], [6.671, 7.662, 0.751], [3.835, 9.31, 2.764], [6.434, 5.925, 4.143], [3.951, 3.796, 12.52], [6.8, 11.651, 0.46], [5.697, 9.467, 8.454], [1.92, 1.869, 11.613], [1.486, 6.894, 11.149], [9.254, 4.094, 2.169], [10.353, 9.874, 3.313], [7.057, 13.788, 9.226], [7.194, 12.248, 3.321], [10.4, 1.831, 5.287], [8.217, 0.511, 12.17], [4.212, 0.268, 10.735], [5.344, 2.357, 6.121], [9.905, 5.77, 10.707], [4.751, 3.169, 0.648], [12.017, 1.435, 11.465], [1.691, 3.095, 8.932], [9.88, 8.118, 6.837], [4.959, 12.653, 5.786], [13.406, 6.553, 8.344], [7.722, 14.388, 0.387], [0.104, 14.617, 2.035], [10.361, 6.836, 13.39], [14.164, 3.877, 2.705], [4.216, 13.092, 12.988], [11.753, 10.074, 5.855], [9.52, 9.509, 12.532], [7.433, 0.455, 3.293], [9.014, 1.859, 7.821]], "Se": [[12.88, 11.862, 13.878], [1.181, 9.686, 0.571], [3.821, 4.381, 5.188], [1.707, 13.769, 14.132], [12.926, 4.613, 0.517], [1.74, 5.882, 13.807], [7.41, 0.159, 6.573], [0.963, 6.445, 2.755], [13.852, 1.505, 8.084], [8.94, 10.189, 0.375], [4.988, 0.15, 0.135], [14.08, 8.973, 5.444], [13.176, 1.125, 13.823], [12.184, 8.921, 1.651], [3.277, 9.317, 12.173], [9.959, 2.832, 12.068], [2.727, 9.143, 5.105], [7.728, 3.616, 4.224], [12.622, 1.439, 2.764], [5.833, 2.255, 11.462], [10.47, 13.634, 0.761], [1.448, 8.671, 8.788], [6.149, 9.079, 4.047], [14.506, 13.651, 10.888], [3.132, 12.195, 9.628]], "Te": [[3.767, 5.083, 9.463], [4.702, 1.129, 3.447], [11.876, 5.567, 4.101], [4.582, 5.908, 1.613], [1.619, 2.606, 1.084], [0.712, 5.388, 6.518], [8.506, 10.667, 6.516], [11.694, 13.95, 5.815], [7.609, 3.55, 14.513], [11.267, 4.69, 7.889], [6.966, 12.42, 11.902], [13.849, 12.128, 3.28], [14.114, 4.911, 10.527], [3.333, 1.009, 7.584], [6.923, 8.912, 11.646], [6.842, 6.188, 7.15], [10.672, 8.338, 9.543], [10.598, 13.608, 11.831], [3.681, 12.126, 2.433], [13.851, 8.469, 12.026], [0.158, 12.12, 7.279]]}}, "structure_relaxed_by_dft": {"cubic_cell_side_angstrom": 14.768, "positions_angstrom": {"Ge": [[1.02, 10.153, 12.87], [4.634, 9.965, 6.023], [7.883, 6.177, 13.918], [5.159, 12.094, 8.452], [14.429, 14.635, 6.601], [0.365, 12.544, 12.934], [14.19, 6.794, 4.58], [11.453, 1.604, 0.687], [0.124, 3.414, 13.699], [13.793, 10.82, 1.167], [3.155, 9.901, 9.814]], "Sb": [[11.17, 13.898, 8.704], [6.937, 6.216, 11.412], [3.749, 6.372, 6.984], [12.951, 3.192, 6.124], [6.981, 3.729, 8.516], [9.248, 11.673, 8.969], [1.578, 0.637, 4.767], [8.785, 6.998, 2.853], [2.302, 12.628, 5.033], [13.189, 11.971, 9.556], [10.191, 12.999, 3.154], [14.457, 7.043, 0.321], [6.802, 7.838, 0.921], [3.653, 9.388, 2.855], [6.386, 5.882, 4.192], [4.126, 4.065, 12.687], [6.923, 12.002, 0.348], [5.52, 9.417, 8.576], [2.225, 2.015, 11.703], [1.379, 6.994, 11.195], [9.277, 4.178, 2.413], [10.406, 10.057, 3.321], [7.152, 13.665, 9.248], [7.341, 12.353, 3.194], [10.548, 1.793, 5.307], [8.444, 0.562, 12.135], [4.616, 0.722, 10.742], [5.347, 2.351, 6.233], [9.776, 5.734, 10.836], [4.687, 3.335, 0.714], [12.224, 1.446, 11.681], [1.708, 3.165, 9.029], [9.831, 7.945, 6.711], [5.021, 12.633, 5.863], [13.464, 6.628, 8.319], [7.831, 14.738, 0.235], [0.275, 14.55, 2.218], [10.438, 6.885, 13.462], [14.458, 3.798, 2.712], [4.276, 13.317, 12.752], [11.703, 10.029, 5.94], [9.629, 9.58, 12.664], [7.439, 0.477, 3.444], [9.0, 1.76, 7.75]], "Se": [[13.062, 12.124, 14.083], [1.107, 9.688, 0.517], [3.808, 4.368, 5.306], [1.87, 13.853, 14.096], [13.172, 4.508, 0.547], [1.662, 5.954, 13.831], [7.499, 0.119, 6.29], [0.978, 6.585, 2.724], [13.911, 1.525, 8.254], [8.978, 10.293, 0.336], [5.12, 0.026, 14.765], [14.03, 8.929, 5.568], [13.429, 1.067, 13.974], [12.255, 9.067, 1.694], [3.211, 9.354, 12.229], [10.179, 2.723, 12.594], [2.478, 9.243, 5.16], [7.845, 3.658, 4.523], [12.967, 1.397, 2.777], [6.149, 2.627, 11.847], [10.587, 13.875, 0.732], [1.325, 8.828, 8.839], [5.932, 8.998, 4.185], [14.59, 13.716, 10.939], [3.125, 12.33, 9.731]], "Te": [[3.746, 5.203, 9.561], [4.73, 1.174, 3.484], [12.091, 5.387, 3.965], [4.541, 6.111, 1.489], [1.739, 2.542, 0.957], [0.691, 5.43, 6.49], [8.423, 10.517, 6.49], [11.938, 14.067, 5.832], [7.687, 3.68, 0.093], [11.343, 4.784, 7.758], [7.13, 12.504, 11.819], [14.013, 12.14, 3.363], [14.185, 4.959, 10.517], [3.283, 0.95, 7.726], [6.999, 9.017, 11.709], [6.801, 6.247, 7.149], [10.609, 8.145, 9.457], [10.778, 13.732, 11.834], [3.597, 12.253, 2.552], [13.861, 8.594, 12.078], [0.141, 12.132, 7.357]]}}, "run_times": ["melt and quench on a learned NEP in LAMMPS, and an anneal on PET-MAD-S 1.6, 6 runs (99 to 101 atoms): 1,425 to 1,758 s each on 4 vCPUs (AMD EPYC).", "r²SCAN+rVV10 relaxation in VASP, 6 runs (99 to 101 atoms): 644 to 1,970 s each on 16 vCPUs (AMD EPYC, Intel Xeon).", "r²SCAN response to a field in VASP, 4 runs (99 to 101 atoms): 1,475 to 4,212 s each on 16 vCPUs (Intel Xeon).", "r²SCAN+rVV10 elastic constants in VASP, 6 runs (99 to 101 atoms): 595 to 1,639 s each on 16 vCPUs (Intel Xeon).", "HSE06 levels in VASP, 4 runs (99 to 101 atoms): 138 to 314 s each on 16 vCPUs (AMD EPYC, Intel Xeon).", "r²SCAN optical spectrum in VASP, 4 runs (99 to 101 atoms): 391 to 851 s each on 16 vCPUs (AMD EPYC, Intel Xeon).", "r²SCAN+rVV10 force constants in VASP, 3 runs (99 to 101 atoms): 591 to 693 s each on 16 vCPUs (AMD EPYC)."]}